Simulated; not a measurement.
{"formula": "Rb2SnS3", "space_group": "C2/m", "property": "Bader charges", "method": {"name": "r²SCAN+rVV10, with Bader's analysis of the density", "program": "our DFT code", "known_error": "In our tests on over 100 crystals, our DFT code's and VASP's mean charges of an element differed by 0.01 e in the median, and by about 0.3 e at most, in perchlorates, where our DFT code's match a calculation with all the electrons."}, "notes": ["Sites are numbered by element in the order of the structure's list, and are given only where an element's atoms differ by 0.05 e or more.", "A Bader charge is not an oxidation state: in a salt it's usually smaller, and in an alloy it also counts how the atoms share the space.", "Our own script averages the atoms' charges, and gives any maximum of the density on a bond between two like atoms of a non-metal or metalloid to those atoms.", "The values leave out spin–orbit coupling.", "The remaining notes are on the crystal's structure and ground state.", "The gap in r²SCAN+rVV10 is typically 20 to 30% too narrow, by our tests."], "values": {"mean_charges_e": {"Rb": 0.83, "Sn": 1.55, "S": -1.07}, "charges_of_unlike_sites_e": {"S1": -1.01, "S2": -1.11, "S3": -1.09}, "mean_basin_volumes_Å3": {"Rb": 29.5, "Sn": 18.9, "S": 38.6}}, "structure": {"cell": {"a": 13.905, "b": 6.974, "c": 9.815, "beta": 125.46}, "sites": [["Rb", "4i", 0.0815, 0, 0.3648], ["Rb", "4i", 0.3173, 0, 0.1889], ["Sn", "4i", 0.3729, 0, 0.8062], ["S", "4g", 0, 0.2407, 0], ["S", "4i", 0.1924, 0, 0.7736], ["S", "4i", 0.3788, 0, 0.5729]], "relaxed_in": "r²SCAN+rVV10", "starting_structure": "a calculated one, made by putting other elements into a structure from the Materials Project or the Crystallography Open Database and relaxing it with the learned potential PET-OMat"}, "ground_state": {"method": "r²SCAN+rVV10", "program": "our DFT code", "energy_above_hull_meV_per_atom": 0, "magnetic_order": "none"}, "run_times": {"this_property": ["Our DFT code, r²SCAN+rVV10 single point with Bader charges (12 atoms, 108 k-points): 14 s on 16 vCPUs (Intel Xeon)."]}}